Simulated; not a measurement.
{"formula": "BaO", "space_group": "P6_3/mmc", "property": "core-level shift in X-ray photoemission", "of": {"line": "O 1s", "reference": "IrO₂, in space group 136"}, "method": {"name": "r²SCAN without spin–orbit coupling, with a core electron taken out of one atom in a supercell of 72 atoms, and the valence electrons relaxed (ΔSCF). Our own script subtracts the reference crystal's result", "program": "VASP 6.6.1, with our DFT code and pydefect 0.10.1 for a charged supercell's images", "known_error": "In our tests on 16 lines of oxides with a gap, 11 shifts were 0.4 to 1.5 eV above the measured ones, by 1.1 on average, and the others, which were Ti's and those of the narrow-gap Bi₂O₂Se, were up to 0.8 below them."}, "notes": ["The hole leaves the supercell charged. The screening part includes a correction of +0.43 eV for its periodic images, with the electrons' permittivity of 4.1 to 4.3 that our DFT code gives in r²SCAN.", "Counted from the valence band's top, as the known error's measurements of such crystals are too, a shift tells as much of that top as of the atom's charge. Counted from the Fermi level, as most spectra are, the line would lie higher by up to that top's real distance from the conduction band. The top is r²SCAN's, whose error differs between kinds of state, so a small shift between two crystals with unlike tops may be the functional's.", "A positive shift is a higher binding energy than the reference's. The initial-state part is from the level's depth in the ground state, and the screening part is positive where the hole is screened less well than in the reference. Satellites, vibrations and surfaces are left out.", "The level's depth is from the crystal's own cell, and the screening part from two runs of the supercell with the same settings, with the hole and without. There the hole's atom is a species of its own, and the others may have softer PAW files.", "The reference was calculated at its measured structure.", "The remaining notes are on the crystal's structure and ground state.", "A real form can lie above another if it is made at high pressure or temperature. DFT can also misrank two forms, as r²SCAN puts rutile above anatase, and hcp Co above bcc.", "The gap in r²SCAN is typically 20 to 30% too narrow, by our tests."], "values": {"binding_energy_from_the_valence_band_top_eV": 527.1, "binding_energy_shift_eV": -2.9, "initial_state_part_eV": -3.98, "screening_part_eV": 1.08, "counted_from": "the valence band's top", "reference_counted_from": "the Fermi level"}, "structure": {"cell": {"a": 3.787, "c": 6.617}, "sites": [["Ba", "2c", "1/3", "2/3", 0.25], ["O", "2a", 0, 0, 0]], "relaxed_in": "r²SCAN", "starting_structure": "a calculated one from the Materials Project"}, "ground_state": {"method": "r²SCAN", "program": "our DFT code", "energy_above_hull_meV_per_atom": 15, "magnetic_order": "none"}, "notes_on_the_results": {"notes": ["The remaining notes are on the crystal's structure and ground state.", "The crystal lies 15 meV per atom above another structure of this formula, a measured one (COD 9008599) in space group Fm-3m."]}, "run_times": {"this_property": ["Our DFT code, r²SCAN DFPT permittivity and Born charges with their ground state (4 atoms, 320 k-points): 16 s on 4 vCPUs (AMD EPYC).", "pydefect, image-charge correction: 2 s on 4 vCPUs (AMD EPYC).", "Its runs, timed or not, include those on its reference."]}}